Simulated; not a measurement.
{"formula": "Y4MgAgZn2", "space_group": "R-3m", "property": "optical response and colour of a metal", "method": {"name": "r²SCAN", "program": "dft", "known_error": "In our tests on 21 metals, its reflectance near 633 nm missed the measured one by 4 percentage points in the median, but by 19 to 28 in copper, TiN and AuAl₂, and in an earlier test by 38 in VN."}, "notes": ["The spectrum is that of independent particles, without local fields or spin–orbit coupling. The free electrons' damping isn't calculated, but taken as 0.1 eV. The transitions between bands are smeared by 0.1 eV, and their lifetimes, which would smooth peaks and dips, are left out.", "A reflectance is a flat surface's at normal incidence, and the colour is that of its mirror reflection in daylight. They and ε are means over polarisations. The film is free-standing and has that mean ε, and the sunlight is AM1.5G. The sphere is far smaller than the wavelength, and a value for a range is a mean over photon energy. The dip is the lowest clear local minimum from 390 to 750 nm, and its place is only rough.", "The lowest plasmon is taken as the first energy at which ε₁ rises through zero with an ε₂ under 2, or under 5 if that zero is sharp. The strongest peak of energy loss can lie far higher. Over 8 eV ε₁ often grazes zero, so the plasmon can be many eV wide, and another zero could have counted. Its energy hasn't been tested against measurement."], "structure": {"cell": {"a": 5.142, "c": 25.185}, "sites": [["Y", "6c", 0, 0, 0.1283], ["Y", "6c", 0, 0, 0.3795], ["Mg", "3a", 0, 0, 0], ["Ag", "3b", 0, 0, 0.5], ["Zn", "6c", 0, 0, 0.2574]], "relaxed_in": "r²SCAN", "starting_structure": "a calculated one from the Alexandria database"}, "values": {"unscreened_plasma_energy_of_free_electrons_eV": 2.97, "least_unscreened_plasma_energy_over_polarisations_eV": 2.92, "polarisation_of_plasmon_and_onset": "none, as they are those of the mean ε", "lowest_plasmon_eV": 11.93, "interband_onset_eV": null, "reflectance_percent": {"450 nm": 47, "550 nm": 50, "633 nm": 50, "650 nm": 50}, "permittivity_at_633_nm": {"ε1": 0.83, "ε2": 17}, "dip_in_reflectance": {"wavelength_nm": 400, "reflectance_percent": 45}, "interband_ε2": {"0.5 eV": 61, "0.75 eV": 28, "1 eV": 19, "1.25 eV": 16, "1.5 eV": 17, "2 eV": 16, "3 eV": 11, "5 eV": 4.1}, "colour_CIELAB": {"L*": 76, "a*": -1, "b*": 3, "C*": 3}, "sunlight_absorbed_by_an_opaque_piece_percent": 46, "daylight_through_a_10_nm_film_percent": 29, "width_of_hyperbolic_range_eV": 0.0, "absorption_of_a_small_sphere_in_water_um2_per_um3": {"400 to 700 nm": 19, "700 to 1350 nm": 7.8}, "mean_interband_ε2_from_800_to_2500_nm": 24}, "ground_state": {"method": "r²SCAN", "program": "dft", "energy_above_hull_meV_per_atom": 16, "magnetic_order": "none"}, "notes_on_the_results": {"notes": ["The free electrons' plasma energy is 2.97 eV (2.9 across c and 3.1 along c). The mean ε₁ first rises through zero at 1.33 eV, but with an ε₂ of 17 that is too damped to count as a plasmon. The lowest zero that is sharp, or has little loss, is the plasmon at 11.93 eV.", "Up to 8 eV, the mean ε₂ of the transitions between bands has a local peak of 6.4 at 5.8 eV. It is already over 1 at 0.3 eV, the lowest energy that is looked at, so no onset is given. A clear window, in which it stays under 1 just above the plasmon, is looked for only where the plasmon lies under 5 eV.", "Between 0.5 and 5 eV, a small sphere of it in water absorbs with its most prominent peak at 4.80 eV, where its cross-section for each volume is 107 μm² per μm³ and ε is −2.1 + 4.2i for the polarisation that absorbs most. The sphere's plasmon needs ε₁ near −3.5 and a small ε₂.", "From 4.98 eV to 5.25 eV, ε₁ is negative for one polarisation and positive for another, and that is the widest of several such stretches. But to count as hyperbolic it has to be larger in size than ε₂ in both, and no such range is 0.05 eV wide. Within that stretch it comes nearest at 5.07 eV, where ε is −0.41 + 4.3i across c and 0.47 + 4.8i along c."]}, "run_times": {"this_property": ["r²SCAN single point with independent-particle optics (8 atoms, 338 k-points, 169-point k-mesh for the optics, 123 bands, k·p interpolation between the k-points): 95 s on 4 vCPUs (Intel Xeon)."]}}